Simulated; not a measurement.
{"material": "amorphous Ti₀.₈Sc₀.₂O₁.₉ on GaN", "family": "amorphous insulators on GaN and silicon carbide", "design": {"channel": "GaN", "host": "Ti", "guest": "Sc", "share": 0.2, "nitrogen": 0}, "what": "one periodic stack of amorphous Ti₀.₈Sc₀.₂O₁.₉ and GaN(0001), with two interfaces", "formula": "Ga120Sc8Ti32H18N120O85", "method": "Quenched from the melt with the learned potential PET-MAD, and partly relaxed in r²SCAN with the channel's inner planes held. The barriers use this stack's line-up, HSE06 edges for the channel, and dielectric-dependent PBE0 edges for the vibrating glass. The channel is two mirrored halves, whose backs are capped with hydrogen and face each other across a gap.", "check_against_measurements": {"summary": "Barriers for holes were compared with 18 photoemission values from three groups, mostly of simple oxides on GaN. A change of insulator within one group's values was 0.63 eV off, against 1.03 eV for predicting no change, but among the metal oxides alone it was hardly better than predicting no change. Barriers for electrons failed the same check (1.6 eV off, no better than no change), and oxynitrides, the interface's own dipole and the other properties are unchecked.", "properties": {"barrier for holes": {"bar": "missed, with an error in a change of 0.63 eV, where 0.5 was allowed and predicting no change gives 1.03", "least_change_taken_as_resolved": "0.65 eV"}}, "failed": {"barrier for electrons": "an error in a change of 1.63 eV, against a bar of 0.50 and 1.60 for predicting no change"}}, "known_limit": "Against 12 measured cases on GaN and SiC, ten of this method's conduction edges were within about 0.8 eV, as often high as low. MgO's was about 3 eV too low, and that of an oxide of Al and Ti 1.5 eV too high. So a change in the barrier for electrons between insulators was no better than predicting none.", "caveats": ["By our own rule, a cell is partly crystallised if its cations' strongest Bragg peak is over half a perfect crystal's. Glassy ones have 0.15 to 0.4 of it, and some lie between.", "The hybrid's gaps of these glasses can miss those of real films by about 2 eV either way. Silica's is 9.9 eV against a measured 8.9 (Afanas'ev and Stesmans, 2000), and MgO's barriers on GaN are 2.3 eV for holes and 0.1 for electrons, against a measured 1.2 and 2.8 (Supardan and colleagues, 2019)."], "against_photoemission": "This very pair wasn't compared. In the check's TiO₂ on GaN, the insulator's conduction edge over the channel's valence edge is 0.53 eV above one group's measured value, and the barrier for holes is 0.34 eV above one group's measured value. This design may miss by another amount.", "quench_ps": 14.4, "partly_crystallised": false, "strongest_bragg_peak_of_the_cations": 0.257, "barriers_ev": {"electrons": 0.614, "holes": 1.004}, "r2scan_gap_at_one_k_point_ev": 2.276, "largest_force_left_ev_angstrom": 0.102, "structure_from_learned_potential": {"lattice_angstrom": [[9.567, 5.524, 0.0], [-9.567, 5.524, 0.0], [0.0, 0.0, 45.782]], "sites_fractional": [["Ga", 0.0007, 0.5004, 0.6093], ["Ga", 0.1683, 0.8332, 0.6122], ["Ga", 0.9987, 0.0006, 0.6156], ["Ga", 0.1657, 0.3334, 0.6128], ["Ga", 0.331, 0.664, 0.6121], ["Ga", 0.3307, 0.1644, 0.61], ["Ga", 0.4991, 0.4968, 0.6109], ["Ga", 0.663, 0.8306, 0.6149], ["Ga", 0.4992, 0.0017, 0.6134], ["Ga", 0.6663, 0.3328, 0.6133], ["Ga", 0.8332, 0.67, 0.612], ["Ga", 0.8377, 0.1675, 0.6143], ["N", 0.1674, 0.6687, 0.5976], ["N", 0.333, 0.9992, 0.5979], ["N", 0.1613, 0.1641, 0.5986], ["N", 0.3322, 0.4978, 0.5982], ["N", 0.4982, 0.8338, 0.5997], ["N", 0.5011, 0.3304, 0.5979], ["N", 0.6655, 0.6658, 0.5985], ["N", 0.8313, 0.9969, 0.6003], ["N", 0.67, 0.1671, 0.6004], ["N", 0.83, 0.5007, 0.5983], ["N", 0.0016, 0.8366, 0.5998], ["N", 0.0007, 0.3327, 0.5982], ["Ga", 0.1673, 0.6675, 0.5555], ["Ga", 0.3335, 0.9996, 0.5557], ["Ga", 0.1649, 0.1658, 0.5562], ["Ga", 0.3327, 0.4994, 0.5559], ["Ga", 0.5003, 0.8336, 0.5568], ["Ga", 0.5008, 0.3332, 0.5557], ["Ga", 0.6668, 0.6671, 0.5561], ["Ga", 0.8333, 0.9993, 0.5572], ["Ga", 0.6676, 0.1669, 0.5569], ["Ga", 0.8321, 0.5001, 0.5559], ["Ga", 0.0005, 0.8346, 0.5566], ["Ga", 0.0001, 0.3324, 0.5559], ["N", 0.0, 0.5, 0.5421], ["N", 0.1667, 0.8333, 0.5421], ["N", 0.0, 0.0, 0.5421], ["N", 0.1667, 0.3333, 0.5421], ["N", 0.3333, 0.6667, 0.5421], ["N", 0.3333, 0.1667, 0.5421], ["N", 0.5, 0.5, 0.5421], ["N", 0.6667, 0.8333, 0.5421], ["N", 0.5, 0.0, 0.5421], ["N", 0.6667, 0.3333, 0.5421], ["N", 0.8333, 0.6667, 0.5421], ["N", 0.8333, 0.1667, 0.5421], ["Ga", 0.0, 0.5, 0.4994], ["Ga", 0.1667, 0.8333, 0.4994], ["Ga", 0.0, 0.0, 0.4994], ["Ga", 0.1667, 0.3333, 0.4994], ["Ga", 0.3333, 0.6667, 0.4994], ["Ga", 0.3333, 0.1667, 0.4994], ["Ga", 0.5, 0.5, 0.4994], ["Ga", 0.6667, 0.8333, 0.4994], ["Ga", 0.5, 0.0, 0.4994], ["Ga", 0.6667, 0.3333, 0.4994], ["Ga", 0.8333, 0.6667, 0.4994], ["Ga", 0.8333, 0.1667, 0.4994], ["N", 0.1667, 0.6667, 0.4854], ["N", 0.3333, 1.0, 0.4854], ["N", 0.1667, 0.1667, 0.4854], ["N", 0.3333, 0.5, 0.4854], ["N", 0.5, 0.8333, 0.4854], ["N", 0.5, 0.3333, 0.4854], ["N", 0.6667, 0.6667, 0.4854], ["N", 0.8333, 1.0, 0.4854], ["N", 0.6667, 0.1667, 0.4854], ["N", 0.8333, 0.5, 0.4854], ["N", 0.0, 0.8333, 0.4854], ["N", 1.0, 0.3333, 0.4854], ["Ga", 0.1667, 0.6667, 0.4427], ["Ga", 0.3333, 1.0, 0.4427], ["Ga", 0.1667, 0.1667, 0.4427], ["Ga", 0.3333, 0.5, 0.4427], ["Ga", 0.5, 0.8333, 0.4427], ["Ga", 0.5, 0.3333, 0.4427], ["Ga", 0.6667, 0.6667, 0.4427], ["Ga", 0.8333, 1.0, 0.4427], ["Ga", 0.6667, 0.1667, 0.4427], ["Ga", 0.8333, 0.5, 0.4427], ["Ga", 0.0, 0.8333, 0.4427], ["Ga", 1.0, 0.3333, 0.4427], ["N", 0.0, 0.5, 0.4287], ["N", 0.1667, 0.8333, 0.4287], ["N", 0.0, 0.0, 0.4287], ["N", 0.1667, 0.3333, 0.4287], ["N", 0.3333, 0.6667, 0.4287], ["N", 0.3333, 0.1667, 0.4287], ["N", 0.5, 0.5, 0.4287], ["N", 0.6667, 0.8333, 0.4287], ["N", 0.5, 0.0, 0.4287], ["N", 0.6667, 0.3333, 0.4287], ["N", 0.8333, 0.6667, 0.4287], ["N", 0.8333, 0.1667, 0.4287], ["Ga", 0.0, 0.5, 0.3859], ["Ga", 0.1667, 0.8333, 0.3859], ["Ga", 0.0, 0.0, 0.3859], ["Ga", 0.1667, 0.3333, 0.3859], ["Ga", 0.3333, 0.6667, 0.3859], ["Ga", 0.3333, 0.1667, 0.3859], ["Ga", 0.5, 0.5, 0.3859], ["Ga", 0.6667, 0.8333, 0.3859], ["Ga", 0.5, 0.0, 0.3859], ["Ga", 0.6667, 0.3333, 0.3859], ["Ga", 0.8333, 0.6667, 0.3859], ["Ga", 0.8333, 0.1667, 0.3859], ["N", 0.1667, 0.6667, 0.3719], ["N", 0.3333, 1.0, 0.3719], ["N", 0.1667, 0.1667, 0.3719], ["N", 0.3333, 0.5, 0.3719], ["N", 0.5, 0.8333, 0.3719], ["N", 0.5, 0.3333, 0.3719], ["N", 0.6667, 0.6667, 0.3719], ["N", 0.8333, 1.0, 0.3719], ["N", 0.6667, 0.1667, 0.3719], ["N", 0.8333, 0.5, 0.3719], ["N", 0.0, 0.8333, 0.3719], ["N", 1.0, 0.3333, 0.3719], ["H", 0.3333, 1.0, 0.3497], ["H", 0.1667, 0.1667, 0.3497], ["H", 0.3333, 0.5, 0.3497], ["H", 0.5, 0.8333, 0.3497], ["H", 0.6667, 0.6667, 0.3497], ["H", 0.6667, 0.1667, 0.3497], ["H", 0.8333, 0.5, 0.3497], ["H", 0.0, 0.8333, 0.3497], ["H", 1.0, 0.3333, 0.3497], ["Ga", 0.9957, 0.497, 0.0001], ["Ga", 0.1684, 0.8344, 0.0016], ["Ga", 0.0019, 0.0034, 0.0004], ["Ga", 0.1635, 0.3338, 0.0003], ["Ga", 0.3311, 0.6681, 0.0007], ["Ga", 0.3335, 0.1676, 0.9982], ["Ga", 0.5006, 0.5029, 0.0006], ["Ga", 0.6645, 0.833, 0.0017], ["Ga", 0.4995, 0.0026, 0.9998], ["Ga", 0.6672, 0.3386, 0.9988], ["Ga", 0.8331, 0.6684, 0.0014], ["Ga", 0.8299, 0.1632, 0.0013], ["N", 0.1626, 0.6631, 0.0142], ["N", 0.335, 0.0043, 0.0144], ["N", 0.17, 0.1705, 0.014], ["N", 0.332, 0.5009, 0.0136], ["N", 0.4979, 0.8362, 0.0147], ["N", 0.4984, 0.3345, 0.0132], ["N", 0.6665, 0.6684, 0.0152], ["N", 0.8328, 0.9984, 0.0144], ["N", 0.6654, 0.1703, 0.0133], ["N", 0.8319, 0.5007, 0.0144], ["N", 0.0011, 0.8352, 0.0138], ["N", 0.9958, 0.3304, 0.015], ["Ga", 0.166, 0.6656, 0.0568], ["Ga", 0.3342, 0.0014, 0.0567], ["Ga", 0.168, 0.1676, 0.0564], ["Ga", 0.3332, 0.5, 0.0565], ["Ga", 0.4996, 0.834, 0.0569], ["Ga", 0.4996, 0.333, 0.0561], ["Ga", 0.6666, 0.6667, 0.0572], ["Ga", 0.8336, 0.9999, 0.057], ["Ga", 0.6664, 0.1674, 0.0563], ["Ga", 0.8331, 0.4995, 0.0567], ["Ga", 0.0002, 0.8337, 0.0567], ["Ga", 0.9997, 0.3331, 0.0569], ["N", 0.0, 0.5, 0.0707], ["N", 0.1667, 0.8333, 0.0707], ["N", 0.0, 0.0, 0.0707], ["N", 0.1667, 0.3333, 0.0707], ["N", 0.3333, 0.6667, 0.0707], ["N", 0.3333, 0.1667, 0.0707], ["N", 0.5, 0.5, 0.0707], ["N", 0.6667, 0.8333, 0.0707], ["N", 0.5, 0.0, 0.0707], ["N", 0.6667, 0.3333, 0.0707], ["N", 0.8333, 0.6667, 0.0707], ["N", 0.8333, 0.1667, 0.0707], ["Ga", 0.0, 0.5, 0.1135], ["Ga", 0.1667, 0.8333, 0.1135], ["Ga", 0.0, 0.0, 0.1135], ["Ga", 0.1667, 0.3333, 0.1135], ["Ga", 0.3333, 0.6667, 0.1135], ["Ga", 0.3333, 0.1667, 0.1135], ["Ga", 0.5, 0.5, 0.1135], ["Ga", 0.6667, 0.8333, 0.1135], ["Ga", 0.5, 0.0, 0.1135], ["Ga", 0.6667, 0.3333, 0.1135], ["Ga", 0.8333, 0.6667, 0.1135], ["Ga", 0.8333, 0.1667, 0.1135], ["N", 0.1667, 0.6667, 0.1274], ["N", 0.3333, 1.0, 0.1274], ["N", 0.1667, 0.1667, 0.1274], ["N", 0.3333, 0.5, 0.1274], ["N", 0.5, 0.8333, 0.1274], ["N", 0.5, 0.3333, 0.1274], ["N", 0.6667, 0.6667, 0.1274], ["N", 0.8333, 1.0, 0.1274], ["N", 0.6667, 0.1667, 0.1274], ["N", 0.8333, 0.5, 0.1274], ["N", 0.0, 0.8333, 0.1274], ["N", 1.0, 0.3333, 0.1274], ["Ga", 0.1667, 0.6667, 0.1702], ["Ga", 0.3333, 1.0, 0.1702], ["Ga", 0.1667, 0.1667, 0.1702], ["Ga", 0.3333, 0.5, 0.1702], ["Ga", 0.5, 0.8333, 0.1702], ["Ga", 0.5, 0.3333, 0.1702], ["Ga", 0.6667, 0.6667, 0.1702], ["Ga", 0.8333, 1.0, 0.1702], ["Ga", 0.6667, 0.1667, 0.1702], ["Ga", 0.8333, 0.5, 0.1702], ["Ga", 0.0, 0.8333, 0.1702], ["Ga", 1.0, 0.3333, 0.1702], ["N", 0.0, 0.5, 0.1842], ["N", 0.1667, 0.8333, 0.1842], ["N", 0.0, 0.0, 0.1842], ["N", 0.1667, 0.3333, 0.1842], ["N", 0.3333, 0.6667, 0.1842], ["N", 0.3333, 0.1667, 0.1842], ["N", 0.5, 0.5, 0.1842], ["N", 0.6667, 0.8333, 0.1842], ["N", 0.5, 0.0, 0.1842], ["N", 0.6667, 0.3333, 0.1842], ["N", 0.8333, 0.6667, 0.1842], ["N", 0.8333, 0.1667, 0.1842], ["Ga", 0.0, 0.5, 0.2269], ["Ga", 0.1667, 0.8333, 0.2269], ["Ga", 0.0, 0.0, 0.2269], ["Ga", 0.1667, 0.3333, 0.2269], ["Ga", 0.3333, 0.6667, 0.2269], ["Ga", 0.3333, 0.1667, 0.2269], ["Ga", 0.5, 0.5, 0.2269], ["Ga", 0.6667, 0.8333, 0.2269], ["Ga", 0.5, 0.0, 0.2269], ["Ga", 0.6667, 0.3333, 0.2269], ["Ga", 0.8333, 0.6667, 0.2269], ["Ga", 0.8333, 0.1667, 0.2269], ["N", 0.1667, 0.6667, 0.2409], ["N", 0.3333, 1.0, 0.2409], ["N", 0.1667, 0.1667, 0.2409], ["N", 0.3333, 0.5, 0.2409], ["N", 0.5, 0.8333, 0.2409], ["N", 0.5, 0.3333, 0.2409], ["N", 0.6667, 0.6667, 0.2409], ["N", 0.8333, 1.0, 0.2409], ["N", 0.6667, 0.1667, 0.2409], ["N", 0.8333, 0.5, 0.2409], ["N", 0.0, 0.8333, 0.2409], ["N", 1.0, 0.3333, 0.2409], ["H", 0.3333, 1.0, 0.2632], ["H", 0.1667, 0.1667, 0.2632], ["H", 0.3333, 0.5, 0.2632], ["H", 0.5, 0.8333, 0.2632], ["H", 0.6667, 0.6667, 0.2632], ["H", 0.6667, 0.1667, 0.2632], ["H", 0.8333, 0.5, 0.2632], ["H", 0.0, 0.8333, 0.2632], ["H", 1.0, 0.3333, 0.2632], ["Ti", 0.0092, 0.1668, 0.676], ["O", 0.0483, 0.5906, 0.8028], ["Ti", 0.504, 0.6768, 0.9407], ["O", 0.7278, 0.3173, 0.8627], ["Ti", 0.3369, 0.9325, 0.6771], ["O", 0.64, 0.6984, 0.7209], ["O", 0.1801, 0.8459, 0.6532], ["Sc", 0.6811, 0.6541, 0.8202], ["O", 0.215, 0.8404, 0.9633], ["O", 0.8355, 0.3879, 0.7003], ["O", 0.1688, 0.315, 0.6537], ["O", 0.1984, 0.539, 0.8705], ["Ti", 0.6751, 0.0038, 0.9335], ["Ti", 0.2008, 0.3873, 0.8944], ["Ti", 0.4927, 0.34, 0.7723], ["Ti", 0.6314, 0.9738, 0.802], ["Ti", 0.2782, 0.1509, 0.725], ["O", 0.4734, 0.5329, 0.8113], ["Ti", 0.42, 0.661, 0.7993], ["O", 0.647, 0.3518, 0.9582], ["O", 0.1935, 0.2176, 0.7001], ["O", 0.0965, 0.902, 0.8571], ["O", 0.8224, 0.1488, 0.9601], ["O", 0.4067, 0.5438, 0.6985], ["O", 0.6387, 0.8298, 0.9616], ["O", 0.9658, 0.9115, 0.8083], ["O", 0.9844, 0.502, 0.6485], ["O", 0.3299, 0.3849, 0.8661], ["O", 0.3713, 0.3644, 0.7454], ["O", 0.6694, 0.3358, 0.7586], ["O", 0.8116, 0.647, 0.9618], ["O", 0.2189, 0.7464, 0.9077], ["Ti", 0.7792, 0.6469, 0.7306], ["O", 0.2062, 0.9256, 0.8028], ["Ti", 0.6147, 0.2304, 0.8268], ["O", 0.9359, 0.1616, 0.7141], ["O", 0.7947, 0.3316, 0.8072], ["O", 0.1057, 0.9351, 0.9125], ["Ti", 0.2954, 0.6235, 0.6889], ["O", 0.5105, 0.0121, 0.9582], ["Sc", 0.6189, 0.6455, 0.6766], ["O", 0.4533, 0.2829, 0.6984], ["O", 0.805, 0.5297, 0.9073], ["Ti", 0.7961, 0.5041, 0.869], ["O", 0.8446, 0.6799, 0.6535], ["O", 0.302, 0.2379, 0.7939], ["O", 0.3333, 0.1563, 0.957], ["O", 0.6162, 0.5398, 0.7611], ["O", 0.884, 0.1741, 0.6533], ["O", 0.6328, 0.5153, 0.8587], ["Ti", 0.8731, 0.4837, 0.7858], ["Ti", 0.6901, 0.5238, 0.9379], ["O", 0.0128, 0.1631, 0.7773], ["Ti", 0.909, 0.193, 0.7514], ["O", 0.1399, 0.518, 0.7108], ["O", 0.0009, 0.6535, 0.696], ["O", 0.0026, 0.0055, 0.6581], ["Sc", 0.2786, 0.3586, 0.8234], ["Ti", 0.1629, 0.0881, 0.9352], ["O", 0.986, 0.3256, 0.8447], ["O", 0.686, 0.0767, 0.8346], ["O", 0.9419, 0.376, 0.7555], ["O", 0.7725, 0.9484, 0.9129], ["Ti", 0.8718, 0.5334, 0.6693], ["Sc", 0.3657, 0.7255, 0.8795], ["O", 0.3698, 0.0072, 0.91], ["O", 0.5266, 0.0791, 0.7945], ["O", 0.3562, 0.8051, 0.6987], ["Ti", 0.4744, 0.556, 0.7381], ["O", 0.4864, 0.4752, 0.6511], ["Ti", 0.6291, 0.309, 0.6931], ["O", 0.1426, 0.0489, 0.7513], ["Ti", 0.3592, 0.9567, 0.8216], ["Sc", 0.8258, 0.1888, 0.8706], ["O", 0.0281, 0.0296, 0.9613], ["Ti", 0.7199, 0.8257, 0.8801], ["Ti", 0.0819, 0.5038, 0.838], ["O", 0.8176, 0.7726, 0.8563], ["O", 0.295, 0.8326, 0.8548], ["Ti", 0.9897, 0.9834, 0.8457], ["O", 0.1315, 0.3361, 0.9607], ["O", 0.3228, 0.1781, 0.6497], ["O", 0.6339, 0.6527, 0.9106], ["O", 0.9996, 0.3201, 0.9042], ["O", 0.5503, 0.7437, 0.8632], ["O", 0.7189, 0.078, 0.7652], ["O", 0.9024, 0.5907, 0.7494], ["Ti", 0.1207, 0.0821, 0.7887], ["O", 0.8261, 0.6088, 0.8067], ["O", 0.4026, 0.6412, 0.7606], ["Ti", 0.5012, 0.4837, 0.8872], ["O", 0.6775, 0.14, 0.9105], ["O", 0.9038, 0.812, 0.7163], ["O", 0.4804, 0.0203, 0.6529], ["O", 0.7043, 0.5189, 0.6998], ["O", 0.6813, 0.3523, 0.6545], ["O", 0.5229, 0.5379, 0.9604], ["Ti", 0.589, 0.1547, 0.7526], ["Ti", 0.2101, 0.8913, 0.8883], ["O", 0.5921, 0.1466, 0.7126], ["O", 0.9646, 0.4568, 0.9608], ["O", 0.4329, 0.8357, 0.8081], ["O", 0.3526, 0.688, 0.9601], ["O", 0.5192, 0.3643, 0.9101], ["O", 0.2925, 0.6283, 0.6508], ["O", 0.4419, 0.1108, 0.8446], ["O", 0.2398, 0.9934, 0.7017], ["O", 0.1787, 0.2257, 0.9099], ["O", 0.8531, 0.0153, 0.8631], ["Sc", 0.0274, 0.8529, 0.6824], ["O", 0.3628, 0.5331, 0.9105], ["Ti", 0.3366, 0.3169, 0.6704], ["Ti", 0.339, 0.844, 0.939], ["Ti", 0.9762, 0.3175, 0.9443], ["O", 0.4204, 0.1595, 0.753], ["O", 0.5614, 0.3433, 0.8099], ["O", 0.2418, 0.5238, 0.8148], ["Ti", 0.9787, 0.5049, 0.7234], ["Sc", 0.52, 0.1849, 0.9295], ["O", 0.4952, 0.8279, 0.9164], ["Sc", 0.0259, 0.756, 0.8213], ["O", 0.9782, 0.5943, 0.8554], ["O", 0.6435, 0.7965, 0.6536], ["O", 0.6375, 0.8053, 0.8022], ["O", 0.1152, 0.1535, 0.8325]]}, "structure_after_r2scan": {"lattice_angstrom": [[9.567, 5.524, 0.0], [-9.567, 5.524, 0.0], [0.0, 0.0, 45.782]], "sites_fractional": [["Ga", 0.0014, 0.5001, 0.6093], ["Ga", 0.1693, 0.8334, 0.6123], ["Ga", 0.9995, 0.0007, 0.6154], ["Ga", 0.1666, 0.3333, 0.6129], ["Ga", 0.3314, 0.6635, 0.6119], ["Ga", 0.3314, 0.1649, 0.6098], ["Ga", 0.5, 0.4966, 0.6109], ["Ga", 0.6637, 0.83, 0.6147], ["Ga", 0.4994, 0.001, 0.6134], ["Ga", 0.6668, 0.3327, 0.6136], ["Ga", 0.8341, 0.6693, 0.6121], ["Ga", 0.8385, 0.1669, 0.6141], ["N", 0.1678, 0.6685, 0.5976], ["N", 0.3336, 0.9992, 0.5979], ["N", 0.162, 0.1643, 0.5985], ["N", 0.3331, 0.4976, 0.5982], ["N", 0.4988, 0.8335, 0.5997], ["N", 0.5022, 0.3306, 0.5978], ["N", 0.6665, 0.6653, 0.5985], ["N", 0.8321, 0.9966, 0.6001], ["N", 0.6705, 0.1671, 0.6005], ["N", 0.8306, 0.5002, 0.5983], ["N", 0.0024, 0.8365, 0.5998], ["N", 0.0017, 0.3325, 0.5982], ["Ga", 0.1673, 0.6676, 0.5556], ["Ga", 0.3336, 0.9995, 0.5558], ["Ga", 0.1649, 0.166, 0.5562], ["Ga", 0.3328, 0.4993, 0.5559], ["Ga", 0.5003, 0.8336, 0.5568], ["Ga", 0.501, 0.3333, 0.5557], ["Ga", 0.6669, 0.667, 0.5562], ["Ga", 0.8333, 0.9992, 0.5572], ["Ga", 0.6675, 0.1669, 0.557], ["Ga", 0.832, 0.5, 0.556], ["Ga", 0.0006, 0.8346, 0.5567], ["Ga", 0.0003, 0.3324, 0.5559], ["N", 0.0, 0.5, 0.5421], ["N", 0.1667, 0.8333, 0.5421], ["N", 0.0, 0.0, 0.5421], ["N", 0.1667, 0.3333, 0.5421], ["N", 0.3333, 0.6667, 0.5421], ["N", 0.3333, 0.1667, 0.5421], ["N", 0.5, 0.5, 0.5421], ["N", 0.6667, 0.8333, 0.5421], ["N", 0.5, 0.0, 0.5421], ["N", 0.6667, 0.3333, 0.5421], ["N", 0.8333, 0.6667, 0.5421], ["N", 0.8333, 0.1667, 0.5421], ["Ga", 0.0, 0.5, 0.4994], ["Ga", 0.1667, 0.8333, 0.4994], ["Ga", 0.0, 0.0, 0.4994], ["Ga", 0.1667, 0.3333, 0.4994], ["Ga", 0.3333, 0.6667, 0.4994], ["Ga", 0.3333, 0.1667, 0.4994], ["Ga", 0.5, 0.5, 0.4994], ["Ga", 0.6667, 0.8333, 0.4994], ["Ga", 0.5, 0.0, 0.4994], ["Ga", 0.6667, 0.3333, 0.4994], ["Ga", 0.8333, 0.6667, 0.4994], ["Ga", 0.8333, 0.1667, 0.4994], ["N", 0.1667, 0.6667, 0.4854], ["N", 0.3333, 1.0, 0.4854], ["N", 0.1667, 0.1667, 0.4854], ["N", 0.3333, 0.5, 0.4854], ["N", 0.5, 0.8333, 0.4854], ["N", 0.5, 0.3333, 0.4854], ["N", 0.6667, 0.6667, 0.4854], ["N", 0.8333, 1.0, 0.4854], ["N", 0.6667, 0.1667, 0.4854], ["N", 0.8333, 0.5, 0.4854], ["N", 0.0, 0.8333, 0.4854], ["N", 1.0, 0.3333, 0.4854], ["Ga", 0.1667, 0.6667, 0.4427], ["Ga", 0.3333, 1.0, 0.4427], ["Ga", 0.1667, 0.1667, 0.4427], ["Ga", 0.3333, 0.5, 0.4427], ["Ga", 0.5, 0.8333, 0.4427], ["Ga", 0.5, 0.3333, 0.4427], ["Ga", 0.6667, 0.6667, 0.4427], ["Ga", 0.8333, 1.0, 0.4427], ["Ga", 0.6667, 0.1667, 0.4427], ["Ga", 0.8333, 0.5, 0.4427], ["Ga", 0.0, 0.8333, 0.4427], ["Ga", 1.0, 0.3333, 0.4427], ["N", 0.0, 0.5, 0.4287], ["N", 0.1667, 0.8333, 0.4287], ["N", 0.0, 0.0, 0.4287], ["N", 0.1667, 0.3333, 0.4287], ["N", 0.3333, 0.6667, 0.4287], ["N", 0.3333, 0.1667, 0.4287], ["N", 0.5, 0.5, 0.4287], ["N", 0.6667, 0.8333, 0.4287], ["N", 0.5, 0.0, 0.4287], ["N", 0.6667, 0.3333, 0.4287], ["N", 0.8333, 0.6667, 0.4287], ["N", 0.8333, 0.1667, 0.4287], ["Ga", 0.0, 0.5, 0.3859], ["Ga", 0.1667, 0.8333, 0.3859], ["Ga", 0.0, 0.0, 0.3859], ["Ga", 0.1667, 0.3333, 0.3859], ["Ga", 0.3333, 0.6667, 0.3859], ["Ga", 0.3333, 0.1667, 0.3859], ["Ga", 0.5, 0.5, 0.3859], ["Ga", 0.6667, 0.8333, 0.3859], ["Ga", 0.5, 0.0, 0.3859], ["Ga", 0.6667, 0.3333, 0.3859], ["Ga", 0.8333, 0.6667, 0.3859], ["Ga", 0.8333, 0.1667, 0.3859], ["N", 0.1667, 0.6667, 0.3719], ["N", 0.3333, 1.0, 0.3719], ["N", 0.1667, 0.1667, 0.3719], ["N", 0.3333, 0.5, 0.3719], ["N", 0.5, 0.8333, 0.3719], ["N", 0.5, 0.3333, 0.3719], ["N", 0.6667, 0.6667, 0.3719], ["N", 0.8333, 1.0, 0.3719], ["N", 0.6667, 0.1667, 0.3719], ["N", 0.8333, 0.5, 0.3719], ["N", 0.0, 0.8333, 0.3719], ["N", 1.0, 0.3333, 0.3719], ["H", 0.3333, 1.0, 0.3497], ["H", 0.1667, 0.1667, 0.3497], ["H", 0.3333, 0.5, 0.3497], ["H", 0.5, 0.8333, 0.3497], ["H", 0.6667, 0.6667, 0.3497], ["H", 0.6667, 0.1667, 0.3497], ["H", 0.8333, 0.5, 0.3497], ["H", 0.0, 0.8333, 0.3497], ["H", 1.0, 0.3333, 0.3497], ["Ga", 0.9959, 0.4968, 0.9997], ["Ga", 0.1693, 0.8341, 0.0012], ["Ga", 0.0028, 0.0032, 0.0001], ["Ga", 0.1648, 0.3342, 0.9999], ["Ga", 0.3324, 0.668, 0.0008], ["Ga", 0.3342, 0.1671, 0.9982], ["Ga", 0.5018, 0.5027, 0.0008], ["Ga", 0.6653, 0.8331, 0.0018], ["Ga", 0.5, 0.0023, 0.9998], ["Ga", 0.6677, 0.3379, 0.999], ["Ga", 0.834, 0.6685, 0.0014], ["Ga", 0.8308, 0.1632, 0.0015], ["N", 0.1635, 0.6628, 0.014], ["N", 0.3357, 0.0037, 0.0143], ["N", 0.1707, 0.1706, 0.0137], ["N", 0.3331, 0.5009, 0.0135], ["N", 0.4987, 0.8362, 0.0147], ["N", 0.4991, 0.3342, 0.0133], ["N", 0.6674, 0.6685, 0.0152], ["N", 0.8341, 0.9985, 0.0144], ["N", 0.6662, 0.1698, 0.0134], ["N", 0.8327, 0.5005, 0.0144], ["N", 0.0023, 0.8353, 0.0137], ["N", 0.9973, 0.3307, 0.0148], ["Ga", 0.1659, 0.6656, 0.0567], ["Ga", 0.3342, 0.0013, 0.0566], ["Ga", 0.168, 0.1677, 0.0563], ["Ga", 0.3331, 0.4998, 0.0565], ["Ga", 0.4996, 0.8341, 0.057], ["Ga", 0.4995, 0.3329, 0.0562], ["Ga", 0.6668, 0.6668, 0.0572], ["Ga", 0.8338, 0.9998, 0.0569], ["Ga", 0.6663, 0.1674, 0.0564], ["Ga", 0.8332, 0.4995, 0.0567], ["Ga", 0.0004, 0.8337, 0.0566], ["Ga", 0.9999, 0.3332, 0.0569], ["N", 0.0, 0.5, 0.0707], ["N", 0.1667, 0.8333, 0.0707], ["N", 0.0, 0.0, 0.0707], ["N", 0.1667, 0.3333, 0.0707], ["N", 0.3333, 0.6667, 0.0707], ["N", 0.3333, 0.1667, 0.0707], ["N", 0.5, 0.5, 0.0707], ["N", 0.6667, 0.8333, 0.0707], ["N", 0.5, 0.0, 0.0707], ["N", 0.6667, 0.3333, 0.0707], ["N", 0.8333, 0.6667, 0.0707], ["N", 0.8333, 0.1667, 0.0707], ["Ga", 0.0, 0.5, 0.1135], ["Ga", 0.1667, 0.8333, 0.1135], ["Ga", 0.0, 0.0, 0.1135], ["Ga", 0.1667, 0.3333, 0.1135], ["Ga", 0.3333, 0.6667, 0.1135], ["Ga", 0.3333, 0.1667, 0.1135], ["Ga", 0.5, 0.5, 0.1135], ["Ga", 0.6667, 0.8333, 0.1135], ["Ga", 0.5, 0.0, 0.1135], ["Ga", 0.6667, 0.3333, 0.1135], ["Ga", 0.8333, 0.6667, 0.1135], ["Ga", 0.8333, 0.1667, 0.1135], ["N", 0.1667, 0.6667, 0.1274], ["N", 0.3333, 1.0, 0.1274], ["N", 0.1667, 0.1667, 0.1274], ["N", 0.3333, 0.5, 0.1274], ["N", 0.5, 0.8333, 0.1274], ["N", 0.5, 0.3333, 0.1274], ["N", 0.6667, 0.6667, 0.1274], ["N", 0.8333, 1.0, 0.1274], ["N", 0.6667, 0.1667, 0.1274], ["N", 0.8333, 0.5, 0.1274], ["N", 0.0, 0.8333, 0.1274], ["N", 1.0, 0.3333, 0.1274], ["Ga", 0.1667, 0.6667, 0.1702], ["Ga", 0.3333, 1.0, 0.1702], ["Ga", 0.1667, 0.1667, 0.1702], ["Ga", 0.3333, 0.5, 0.1702], ["Ga", 0.5, 0.8333, 0.1702], ["Ga", 0.5, 0.3333, 0.1702], ["Ga", 0.6667, 0.6667, 0.1702], ["Ga", 0.8333, 1.0, 0.1702], ["Ga", 0.6667, 0.1667, 0.1702], ["Ga", 0.8333, 0.5, 0.1702], ["Ga", 0.0, 0.8333, 0.1702], ["Ga", 1.0, 0.3333, 0.1702], ["N", 0.0, 0.5, 0.1842], ["N", 0.1667, 0.8333, 0.1842], ["N", 0.0, 0.0, 0.1842], ["N", 0.1667, 0.3333, 0.1842], ["N", 0.3333, 0.6667, 0.1842], ["N", 0.3333, 0.1667, 0.1842], ["N", 0.5, 0.5, 0.1842], ["N", 0.6667, 0.8333, 0.1842], ["N", 0.5, 0.0, 0.1842], ["N", 0.6667, 0.3333, 0.1842], ["N", 0.8333, 0.6667, 0.1842], ["N", 0.8333, 0.1667, 0.1842], ["Ga", 0.0, 0.5, 0.2269], ["Ga", 0.1667, 0.8333, 0.2269], ["Ga", 0.0, 0.0, 0.2269], ["Ga", 0.1667, 0.3333, 0.2269], ["Ga", 0.3333, 0.6667, 0.2269], ["Ga", 0.3333, 0.1667, 0.2269], ["Ga", 0.5, 0.5, 0.2269], ["Ga", 0.6667, 0.8333, 0.2269], ["Ga", 0.5, 0.0, 0.2269], ["Ga", 0.6667, 0.3333, 0.2269], ["Ga", 0.8333, 0.6667, 0.2269], ["Ga", 0.8333, 0.1667, 0.2269], ["N", 0.1667, 0.6667, 0.2409], ["N", 0.3333, 1.0, 0.2409], ["N", 0.1667, 0.1667, 0.2409], ["N", 0.3333, 0.5, 0.2409], ["N", 0.5, 0.8333, 0.2409], ["N", 0.5, 0.3333, 0.2409], ["N", 0.6667, 0.6667, 0.2409], ["N", 0.8333, 1.0, 0.2409], ["N", 0.6667, 0.1667, 0.2409], ["N", 0.8333, 0.5, 0.2409], ["N", 0.0, 0.8333, 0.2409], ["N", 1.0, 0.3333, 0.2409], ["H", 0.3333, 1.0, 0.2632], ["H", 0.1667, 0.1667, 0.2632], ["H", 0.3333, 0.5, 0.2632], ["H", 0.5, 0.8333, 0.2632], ["H", 0.6667, 0.6667, 0.2632], ["H", 0.6667, 0.1667, 0.2632], ["H", 0.8333, 0.5, 0.2632], ["H", 0.0, 0.8333, 0.2632], ["H", 1.0, 0.3333, 0.2632], ["Ti", 0.0118, 0.1663, 0.6758], ["O", 0.0489, 0.5837, 0.8035], ["Ti", 0.5087, 0.6759, 0.9409], ["O", 0.7267, 0.3096, 0.8624], ["Ti", 0.3357, 0.9264, 0.6774], ["O", 0.6368, 0.693, 0.7209], ["O", 0.18, 0.8426, 0.6532], ["Sc", 0.6865, 0.6555, 0.8211], ["O", 0.2156, 0.8393, 0.9629], ["O", 0.8377, 0.3855, 0.7002], ["O", 0.1714, 0.3151, 0.6536], ["O", 0.1997, 0.5293, 0.8715], ["Ti", 0.677, 0.0023, 0.9339], ["Ti", 0.2057, 0.3832, 0.8963], ["Ti", 0.4905, 0.332, 0.7715], ["Ti", 0.6378, 0.9708, 0.8016], ["Ti", 0.2749, 0.1446, 0.7253], ["O", 0.4788, 0.532, 0.8125], ["Ti", 0.4212, 0.6543, 0.7996], ["O", 0.6484, 0.3498, 0.9586], ["O", 0.1933, 0.2113, 0.6994], ["O", 0.1062, 0.9025, 0.8569], ["O", 0.8238, 0.1475, 0.9605], ["O", 0.4058, 0.5375, 0.6979], ["O", 0.6424, 0.8299, 0.9618], ["O", 0.9764, 0.9172, 0.8086], ["O", 0.9854, 0.5009, 0.6485], ["O", 0.3363, 0.3839, 0.8675], ["O", 0.3699, 0.3551, 0.7439], ["O", 0.663, 0.3277, 0.7558], ["O", 0.8157, 0.6481, 0.9618], ["O", 0.2252, 0.7437, 0.908], ["Ti", 0.7768, 0.6426, 0.7308], ["O", 0.2093, 0.9017, 0.8025], ["Ti", 0.6135, 0.2233, 0.8262], ["O", 0.9384, 0.1632, 0.714], ["O", 0.7888, 0.3274, 0.8057], ["O", 0.1059, 0.9267, 0.9124], ["Ti", 0.2956, 0.6188, 0.6887], ["O", 0.5119, 0.01, 0.9583], ["Sc", 0.6222, 0.6446, 0.6766], ["O", 0.454, 0.2776, 0.6981], ["O", 0.8065, 0.5213, 0.9083], ["Ti", 0.7971, 0.4949, 0.87], ["O", 0.8456, 0.6768, 0.6534], ["O", 0.2988, 0.2395, 0.793], ["O", 0.3357, 0.1526, 0.9572], ["O", 0.6121, 0.5318, 0.7606], ["O", 0.8867, 0.1724, 0.6529], ["O", 0.6401, 0.5138, 0.859], ["Ti", 0.8769, 0.4838, 0.7858], ["Ti", 0.6941, 0.5223, 0.9384], ["O", 0.0112, 0.1686, 0.778], ["Ti", 0.9084, 0.1949, 0.7509], ["O", 0.1383, 0.5093, 0.7098], ["O", 0.0024, 0.6511, 0.696], ["O", 0.0057, 0.0047, 0.6576], ["Sc", 0.2875, 0.3579, 0.8246], ["Ti", 0.1653, 0.0795, 0.9352], ["O", 0.9823, 0.322, 0.8447], ["O", 0.6926, 0.0742, 0.8341], ["O", 0.9433, 0.3767, 0.7553], ["O", 0.7747, 0.949, 0.9129], ["Ti", 0.8714, 0.5293, 0.6693], ["Sc", 0.3685, 0.7168, 0.8803], ["O", 0.3721, 0.007, 0.9099], ["O", 0.5284, 0.071, 0.7943], ["O", 0.3549, 0.7991, 0.6991], ["Ti", 0.472, 0.5484, 0.7378], ["O", 0.4894, 0.4745, 0.651], ["Ti", 0.6297, 0.3047, 0.6939], ["O", 0.1375, 0.0469, 0.7514], ["Ti", 0.3623, 0.9443, 0.8217], ["Sc", 0.826, 0.1834, 0.8709], ["O", 0.0294, 0.0255, 0.9609], ["Ti", 0.7286, 0.8244, 0.8806], ["Ti", 0.0839, 0.4997, 0.839], ["O", 0.8263, 0.7739, 0.856], ["O", 0.2976, 0.8214, 0.8552], ["Ti", 0.9991, 0.9853, 0.8462], ["O", 0.134, 0.3349, 0.9601], ["O", 0.325, 0.1794, 0.6492], ["O", 0.6397, 0.6511, 0.9114], ["O", 0.004, 0.3157, 0.9046], ["O", 0.5582, 0.7389, 0.8639], ["O", 0.7204, 0.0764, 0.7642], ["O", 0.8995, 0.5858, 0.7493], ["Ti", 0.1154, 0.0883, 0.7884], ["O", 0.8307, 0.6117, 0.806], ["O", 0.4002, 0.631, 0.7609], ["Ti", 0.5081, 0.484, 0.8877], ["O", 0.6795, 0.138, 0.9107], ["O", 0.8992, 0.8061, 0.7152], ["O", 0.4778, 0.0139, 0.653], ["O", 0.7048, 0.5167, 0.6997], ["O", 0.683, 0.351, 0.6548], ["O", 0.5244, 0.5359, 0.9606], ["Ti", 0.5847, 0.1458, 0.752], ["Ti", 0.2156, 0.8882, 0.8883], ["O", 0.589, 0.1382, 0.712], ["O", 0.9671, 0.4562, 0.9605], ["O", 0.4409, 0.8297, 0.8086], ["O", 0.3559, 0.6868, 0.9603], ["O", 0.5215, 0.3617, 0.9104], ["O", 0.2944, 0.6286, 0.6506], ["O", 0.443, 0.1026, 0.8442], ["O", 0.2364, 0.9875, 0.7016], ["O", 0.1828, 0.2181, 0.9101], ["O", 0.8602, 0.0138, 0.8635], ["Sc", 0.0277, 0.8509, 0.6822], ["O", 0.3691, 0.535, 0.9112], ["Ti", 0.3391, 0.3161, 0.6706], ["Ti", 0.3416, 0.8404, 0.9395], ["Ti", 0.9767, 0.3146, 0.9445], ["O", 0.4148, 0.1476, 0.7533], ["O", 0.5557, 0.3334, 0.8089], ["O", 0.2454, 0.519, 0.8155], ["Ti", 0.9815, 0.5051, 0.7229], ["Sc", 0.5209, 0.1832, 0.9301], ["O", 0.4985, 0.8268, 0.9167], ["Sc", 0.0293, 0.7522, 0.8219], ["O", 0.9784, 0.5883, 0.8559], ["O", 0.6459, 0.7944, 0.6532], ["O", 0.6457, 0.804, 0.8018], ["O", 0.1208, 0.1571, 0.8333]]}, "definitions": "The barrier for holes is the channel's valence edge less the insulator's, and that for electrons is the insulator's conduction edge less the channel's. By our own rule, the glass's valence edge passes over one filled level for every 20 anions, which in oxides usually puts it 0.2 to 0.7 eV under the highest, and with nitrogen can put it further. Its conduction edge passes over up to as many empty levels that are spread over fewer than ten atoms.", "run_times": ["r²SCAN and HSE06 on the channel's crystal (4 atoms): 11 s on 16 vCPUs (Intel Xeon).", "melt, quench and vibrations of the glass with PET-MAD, 6 runs (116 atoms): 2,890 to 3,212 s each on 4 vCPUs (AMD EPYC).", "r²SCAN relaxation of the glass in the DFT code, 6 runs (116 atoms): 188 to 432 s each on 16 vCPUs (AMD EPYC, Intel Xeon).", "levels of the glass in the DFT code, once with HSE06 and twice with dielectric-dependent PBE0, 6 runs (116 atoms): 326 to 582 s each on 16 vCPUs (AMD EPYC, Intel Xeon).", "melt and quench of the insulator on the channel with PET-MAD, 10 runs (293 atoms): 1,349 to 1,757 s each on 16 vCPUs (AMD EPYC, Intel Xeon).", "r²SCAN relaxation of the stack in the DFT code, 10 runs (383 atoms): 433 to 1,318 s each on 16 vCPUs (Intel Xeon)."]}